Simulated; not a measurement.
{"formula": "MgMnGe", "space_group": "P4/nmm", "property": "altermagnetism and spin splitting", "method": {"name": "r²SCAN", "program": "dft", "known_error": "Its classing of a given order agreed with a second analysis for all 137 antiferromagnets in our tests, so it is as sure as the calculated order and structure."}, "notes": ["In the calculated order, spins are opposed in all of the Mn–Mn pairs at 2.84 Å and in none at 4.01 Å. The real crystal's pattern can be another.", "The remaining notes are on the crystal's structure and ground state.", "r²SCAN can give a metal moments that are too large, or that the real one lacks, and can choose the wrong order.", "r²SCAN's large moments on Mn made several metals' volumes over 5% too large in our tests."], "structure": {"origin_choice": 2, "cell": {"a": 4.012, "c": 6.538}, "sites": [["Mg", "2c", 0.25, 0.25, 0.3377], ["Mn", "2a", 0.75, 0.25, 0], ["Ge", "2c", 0.25, 0.25, 0.7557]], "relaxed_in": "r²SCAN", "starting_structure": "a measured one from the Crystallography Open Database"}, "values": {"is_altermagnet": false, "largest_spin_moment_within_a_sphere_μB": 3.58}, "measured": ["Measured: ordered moment 3.3 μB (powder, for Mn, 2 K, neutron diffraction).", "Measured: ordered moment 3.3 μB (for Mn, give or take 0.1, if the moments lie in the basal plane, at 2 K, by neutron diffraction)."], "ground_state": {"method": "r²SCAN", "program": "dft", "energy_above_hull_meV_per_atom": 0, "magnetic_order": "antiferromagnetic"}, "notes_on_the_results": {"notes": ["It isn't an altermagnet, since an inversion takes one spin's atoms to the other's, which makes the two spins' bands the same at every k-point. None of the orders that were searched is one."]}}